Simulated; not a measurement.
{"formula": "CsBi2Br7", "space_group": "P-1", "property": "effective masses", "method": {"name": "r²SCAN+rVV10 without spin–orbit coupling or phonons, as the bare bands' conductivity masses, averaged over each edge's carriers at 300 K", "program": "The DFT code and BoltzTraP2 26.3.1"}, "notes": ["A carrier's mass is the harmonic mean over directions.", "The distance to the next band is the least at one k-point, among the states within 0.1 eV of the edge.", "Spin–orbit coupling on its heavy atoms can change the masses markedly.", "Coordinates of k are in the reciprocal axes of the conventional cell.", "The remaining notes are on the crystal's structure and ground state.", "Without spin–orbit coupling, the gap in r²SCAN+rVV10 of a compound of Pb, Bi or Po can be far wider than the real one, as it is in PbTe and Bi₂Te₃.", "With spin–orbit coupling a gap in r²SCAN+rVV10 is usually too narrow, so it needn't be nearer the real one than the gap without."], "caution": "Some of these results are doubtful; see the notes after them.", "values": {"electron_mass_mₑ": 1.6, "electron_masses_by_direction_mₑ": {"at 15° from [10−1]": 0.87, "at 24° from [101]": 1.9, "at 14° from the normal to the ac plane": 5.6}, "electron_density_of_states_mass_mₑ": 3.8, "effective_density_of_conduction_states_at_300_K_per_cm3": 1.9e+20, "conduction_bottom_at": "Γ", "distance_to_the_next_conduction_band_eV": 0.0, "hole_mass_mₑ": 5.5, "hole_masses_by_direction_mₑ": {"at 5° from a": 3.9, "at 9° from the normal to the ac plane": 5.7, "at 6° from the normal to the ab plane": 9.1}, "hole_density_of_states_mass_mₑ": 5.4, "effective_density_of_valence_states_at_300_K_per_cm3": 3.1e+20, "valence_top_at": "zone-boundary point k = (0, 0, 0.5)", "distance_to_the_next_valence_band_eV": 0.0}, "structure": {"cell": {"a": 7.518, "b": 9.559, "c": 10.575, "alpha": 76.04, "beta": 83.9, "gamma": 76.41}, "sites": [["Cs", "2i", 0.1105, 0.1377, 0.1863], ["Bi", "2i", 0.1928, 0.2946, 0.5593], ["Bi", "2i", 0.3723, 0.6404, 0.1254], ["Br", "2i", -0.0054, 0.7655, 0.1735], ["Br", "2i", 0.1309, 0.6245, 0.5717], ["Br", "2i", 0.2299, 0.0118, 0.5526], ["Br", "2i", 0.2514, 0.4861, 0.9504], ["Br", "2i", 0.3666, 0.8794, 0.9295], ["Br", "2i", 0.3981, 0.3423, 0.3247], ["Br", "2i", 0.461, 0.7919, 0.2992]], "relaxed_in": "r²SCAN+rVV10", "starting_structure": "a calculated one from the Materials Project"}, "ground_state": {"method": "r²SCAN+rVV10", "program": "dft", "energy_above_hull_meV_per_atom": 0, "magnetic_order": "none"}, "notes_on_the_results": {"notes": ["HSE06 puts the valence top at zone-boundary point k = (0, 0.5, 0.5), so the holes' masses may differ from these.", "With spin–orbit coupling the conduction bottom is at a point near k = (0.25, 0.33, −0.21), so the electrons' masses may differ from these.", "A check of the slopes at some points suggests that the interpolation makes the holes about 8% too heavy."], "on_the_method": {"known_error": "We have no test on bands as narrow as its holes', whose masses depend strongly on the functional, and whose real carriers often hop as small polarons."}}, "run_times": {"this_property": ["r²SCAN+rVV10 single point with band energies, 7 runs (20 atoms, 12 k-points): from 7 s (bands at 1 k-point) to 54 s (bands at 320 k-points) on 16 vCPUs (AMD EPYC), summing to 4.0 min.", "BoltzTraP2, band interpolation and Boltzmann transport (20 atoms, 11 bands, 652 irreducible k-points): 32 s on 4 vCPUs (AMD EPYC).", "Together these used 65 vCPU-minutes."]}}